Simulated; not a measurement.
{"formula": "Na2USb2S6", "space_group": "C2/m", "property": "band gap", "method": {"name": "HSE06, without phonons or spin–orbit coupling", "program": "dft", "known_error": "We have no test on such magnets, and in our tests on four magnetic dioxides of actinides HSE06 missed the measured gap by 0.3 eV on average."}, "notes": ["Whether the gap is direct is judged in the zone of the magnetic cell, which is twice as large as the crystal's primitive cell and folds its bands.", "Spin–orbit coupling, which is left out, splits a partly filled f shell, and may change this gap markedly.", "The remaining notes are on the crystal's structure and ground state.", "A partly filled 5f shell has several states in r²SCAN, and a calculation can end in one that is up to 0.1 eV per atom above the lowest, with another gap and another ranking of the magnetic orders.", "The ground state's moments on uranium are the spins alone, without the orbital moments that spin–orbit coupling brings. The real moments on uranium, and their order, may be quite different, or they may vanish.", "r²SCAN puts the filled 5f levels of uranium too high and the empty ones too low, so the real gap may be much wider than r²SCAN's.", "r²SCAN+rVV10 can choose the wrong magnetic order, or give one to a crystal that really has none."], "caution": "The crystal's structure or ground state is in some doubt; see the notes after the results.", "structure": {"cell": {"a": 6.927, "b": 11.977, "c": 6.972, "beta": 109.94}, "sites": [["Na", "4g", 0, 0.1692, 0], ["U", "2c", 0, 0, 0.5], ["Sb", "4h", 0, 0.3301, 0.5], ["S", "4i", 0.2406, 0, 0.2719], ["S", "8j", 0.2397, 0.1687, 0.726]], "relaxed_in": "r²SCAN+rVV10", "starting_structure": "a calculated one from the Alexandria database"}, "values": {"band_gap_eV": 2.11, "gap_type": "indirect", "least_direct_gap_eV": 2.16, "band_gap_with_spin_orbit_eV": null}, "ground_state": {"method": "r²SCAN+rVV10", "program": "dft", "energy_above_hull_meV_per_atom": 52, "band_gap_eV": 0.74, "band_gap_with_spin_orbit_eV": 0.65, "magnetic_order": "antiferromagnetic"}, "notes_on_the_results": {"notes": ["HSE06 with spin–orbit coupling isn't set up here for magnets. The change that the coupling makes in r²SCAN+rVV10 would leave a gap of 2.03 eV, but what it does to this partly filled shell there needn't hold in HSE06.", "The remaining notes are on the crystal's structure and ground state.", "In its magnetic order, a distortion shifts atoms by up to 0.02 Å, which is averaged out in the structure that is given."]}, "run_times": {"this_property": ["HSE06 single point with band energies, 2 runs (22 atoms, 18 k-points, bands at 6 k-points, spin-polarised): 28 to 46 min each on 32 vCPUs (Intel Xeon).", "PBEsol+U single point, 2 runs (22 atoms, 8 k-points, spin-polarised): 47 s to 4.8 min each on 4 vCPUs (Intel Xeon).", "PBEsol+U search for the lowest filling of the orbitals (22 atoms, 8 k-points, spin-polarised, light settings): 15 min on 4 vCPUs (Intel Xeon).", "Together these used 41 vCPU-hours."]}}